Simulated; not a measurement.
{"formula": "WSeS", "space_group": "P-6m2", "property": "point defect", "of": {"defect": "S on W's site", "site": ["W", "1d", "1/3", "2/3", 0.5]}, "method": {"name": "r²SCAN+rVV10 supercell at one k-point, searched from several starting structures in PBEsol, corrected for its size, and set against HSE06's band edges", "program": "VASP 6.6.1, with our DFT code for the band edges and the permittivity, our DFT code for the search for higher spins, and pydefect 0.10.1 for the correction", "known_error": "This sort of defect wasn't checked systematically, but donors' levels deeper than 0.1 eV were 0.4 eV from measured ones on average, and anion vacancies' 0.6 eV; formation energies were 0.5 eV off for Schottky and Frenkel pairs, nearly all in halides, and a like calculation of neutral oxygen vacancies was 0.8 eV off."}, "notes": ["Charges from +2 to −2 were calculated, in a supercell of 54 atoms whose images lie 9.7 Å apart. There, at one mean-value k-point, away from Γ, VASP relaxed 21 defect structures with PBEsol, and then, with r²SCAN+rVV10, the best at each charge that the defect held. A relaxation stops, often at its first step in the second functional, once it is predicted to gain under 4 meV more in the first or 8 meV in the second, and that gain is counted. One that runs out of steps may have up to 50 meV left. The size correction (after Kumagai and Oba) uses a static permittivity of 6.0 to 14.1 by axis. Of two sites it is on the one that is lowest at a charge of +2, by 0.92 eV in PBEsol. Its other charges were started only there, and on another site its levels may differ.", "The remaining notes are on the crystal's structure and ground state.", "With spin–orbit coupling a gap in r²SCAN+rVV10 is usually too narrow, so it needn't be nearer the real one than the gap without."], "caution": "Some of these results are doubtful; see the notes after them.", "structure": {"cell": {"a": 3.232, "c": 12.826}, "sites": [["W", "1a", 0, 0, 0], ["W", "1d", "1/3", "2/3", 0.5], ["Se", "2g", 0, 0, 0.3682], ["S", "2h", "1/3", "2/3", 0.1203]], "relaxed_in": "r²SCAN+rVV10", "starting_structure": "a calculated one from the Alexandria database"}, "values": {"host_band_gap_eV": 1.18, "stable_charges": null, "transition_levels": [{"charges": "0/-1", "above_valence_band_eV": 0.99, "below_conduction_band_eV": 0.18}], "formation_energy_with_fermi_level_at_valence_band_top_eV": {"+1": 3.8, "0": 3.79, "-1": 4.78, "-2": 6.26}, "formation_energy_with_fermi_level_in_mid_gap_eV": 3.79, "growth_for_these_energies": {"favours_the_defect": "most", "chemical_potentials_from_elements_at_0_K_eV": {"S": -0.45, "W": -1.84}, "in_equilibrium_with": ["the phases into which the crystal would decompose, in its place", "elemental Se", "solid WS₂ from the Materials Project", "solid WSe₂ from the Materials Project"]}, "opposite_growth": {"chemical_potentials_from_elements_at_0_K_eV": {"S": -1.38, "W": 0.0}, "in_equilibrium_with": ["the phases into which the crystal would decompose, in its place", "elemental W", "solid WS₂ from the Materials Project"], "adds_to_formation_energy_eV": 2.76}, "unpaired_electrons": {"0": 0, "-1": 1}, "capture_of_a_carrier": {"charge_before": -1, "captures": "hole", "zero_phonon_line_eV": 0.99, "relaxation_energy_eV": 0.03, "mean_phonon_energy_meV": null, "huang_rhys_factor": null, "classical_barrier_to_nonradiative_capture_eV": null, "emission_peak_if_radiative_eV": 0.96, "emission_width_at_300_K_eV": 0.09}}, "ground_state": {"method": "r²SCAN+rVV10", "program": "our DFT code", "energy_above_hull_meV_per_atom": 13, "magnetic_order": "none"}, "notes_on_the_results": {"notes": ["Aligned by the mean electrostatic potential, HSE06's valence-band top lies 0.21 eV below r²SCAN+rVV10's, and its conduction-band bottom 0.10 eV above r²SCAN+rVV10's, whose gap is 0.87 eV with the supercell's settings. These values leave out spin–orbit coupling, which narrows the ground state's gap by 0.11 eV. Unless it is said below, a deep level stays put while those edges move, so its depth changes by that edge's shift.", "It isn't known whether the defect can turn positive.", "At a charge of 0, it has 4 Se at 2.43 Å and 2 W at 2.60 Å, where W had 6 Se at 2.52 Å (of which 2 Se are now 3.13 Å away), and lies 0.8 Å off the site. At a charge of −1, with one unpaired electron and 67% of the atoms' spin on two W, it has 4 Se at 2.43 Å and 2 W at 2.61 Å, where W had 6 Se at 2.52 Å (of which 2 Se are now 3.16 Å away), and lies 0.8 Å off the site.", "These energies put the crystal 13 meV per atom above its competing phases of other formulas, which is within the functional's error, so it is taken as level with them, which narrows the chemical potentials' range or fixes them.", "Where a closed shell's last filled and first empty orbitals lay close in energy and were at least partly localised, our DFT code relaxed it in r²SCAN+rVV10 both without spin and as a triplet. For the charge of −2, where they lay 0.09 eV apart, the triplet puts an electron into the conduction band, and so isn't counted as a state of the defect; its total energy is 0.23 eV higher than the closed shell's. No state with opposed spins and no net moment was sought.", "At a charge of −1 the defect can capture a hole from the valence-band top, which frees 0.99 eV. The atoms then move, by 0.7 amu^½ Å in mass-weighted distance, and give 0.03 eV to phonons, so the emission peaks at 0.96 eV. They relax too little within the cell for the phonons' energy to be told from noise, but by a classical estimate the band is 0.09 eV wide at half its height at 300 K. As it came, that energy is 28 meV, for a Huang–Rhys factor of 0.9, which is only for information. The two states' parabolas cross 8.9 eV up, which is the classical barrier to capture without light. Any error in HSE06's gap passes into these energies. With so little relaxation the barrier can't be told from noise either. In our tests in GaN, this method's emission peaks were 0.15 to 0.9 eV too low.", "Not every starting structure settled in the search for a distortion that traps an electron at a charge of +2, so a lower state at a charge of +1 may have been missed.", "This method gives each carrier all of its band edge's move from r²SCAN to HSE06, or none of it, though a carrier may really take a part. Carriers that several atoms near the defect share are given none, which may leave the calculated state too low at a charge of +2 and +1. Carriers in a wide orbital are given all of it, which raises the calculated state by 0.4 eV at a charge of +2 and 0.2 eV at +1, and may be too much. So the energy at a charge of +2 turns on that, and isn't settled. That leaves the list of stable charges unsettled.", "The charge +1 would be stable if its energy weren't taken to move with the valence-band top from r²SCAN to HSE06. In our runs HSE06 gave about two thirds of such defects a positive charge, so any level near that band may be wrong, and +1 may be stable.", "These numbers aren't settled, and are only for information. The charges that came out stable are 0 and −1. With the Fermi level at the valence-band top, the formation energy came out at 4.04 eV at a charge of +2.", "At a charge of +1, where it isn't stable, the last carriers may be the band's own, which only so small a cell holds near the defect. Only the nearest neighbours are listed, so longer bonds may be left out.", "The remaining notes are on the crystal's structure and ground state.", "The crystal's relaxation began in space group P3m1 with 6 atoms in the primitive cell, and ended within 0.03 Å of the higher symmetry of space group P-6m2.", "At its size, the gap in r²SCAN+rVV10 is typically 20 to 40% too narrow, by our tests, and can be under half the real one."]}, "run_times": {"this_property": ["Our DFT code, r²SCAN single point, 2 runs (6 atoms): 5 s (98 k-points) and 6 s (432 k-points) on 4 vCPUs (AMD EPYC).", "Our DFT code, r²SCAN single point with band energies, 3 runs (6 atoms): from 6 s (243 k-points, bands at 4 k-points) to 14 s (300 k-points, bands at 124 k-points) on 4 vCPUs (AMD EPYC), summing to 28 s.", "Our DFT code, HSE06 single point with band energies (6 atoms, 243 k-points, bands at 1 k-point): 45 s on 16 vCPUs (AMD EPYC).", "Our DFT code, HSE06 single point (6 atoms, 243 k-points): 25 s on 16 vCPUs (AMD EPYC).", "Our DFT code, r²SCAN DFPT Γ-point phonons, permittivity and Born charges with their ground state (6 atoms, 300 k-points, further k-points of its own for the field's response): 20 s on 16 vCPUs (AMD EPYC).", "pydefect, finite-size charge corrections, 22 runs: 2 to 4 s each on 4 vCPUs, summing to 58 s.", "Our DFT code, r²SCAN+rVV10 relaxation of a supercell's atoms, to compare its spins, 2 runs (54 atoms, 1 k-point): 60 s (2 steps) and 12 min (spin-polarised, 3 steps) on 4 vCPUs (Intel Xeon).", "Its runs, timed or not, include those on the perfect crystal, and any on an element, but not those behind its hull of competing phases."]}}